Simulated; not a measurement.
{"formula": "MgZnTe2", "space_group": "I-42d", "property": "point defect", "of": {"defect": "Zn on Te's site"}, "method": {"name": "r²SCAN+rVV10 supercell at one k-point, searched from several starting structures in PBEsol, corrected for its size, and set against HSE06's band edges", "program": "VASP 6.6.1, with our DFT code for the band edges and the permittivity, and pydefect 0.10.1 for the correction", "known_error": "This sort of defect wasn't checked systematically, but donors' levels deeper than 0.1 eV were 0.4 eV from measured ones on average, and anion vacancies' 0.6 eV; formation energies were 0.5 eV off for Schottky and Frenkel pairs, nearly all in halides, and a like calculation of neutral oxygen vacancies was 0.8 eV off."}, "notes": ["Charges from +2 to −4 were calculated, in a supercell of 48 atoms whose images lie 11.7 Å apart. There, at one mean-value k-point, away from Γ, VASP relaxed 23 defect structures with PBEsol, and then, with r²SCAN+rVV10, the best at each charge that the defect held. A relaxation stops, often at its first step in the second functional, once it is predicted to gain under 4 meV more in the first or 8 meV in the second, and that gain is counted. One that runs out of steps may have up to 50 meV left. The size correction (after Kumagai and Oba) uses a static permittivity of 8.6 to 8.7 by axis.", "The remaining notes are on the crystal's structure and ground state.", "The gap in r²SCAN+rVV10 is typically 20 to 30% too narrow, by our tests.", "With spin–orbit coupling a gap in r²SCAN+rVV10 is usually too narrow, so it needn't be nearer the real one than the gap without."], "caution": "Some of these results are doubtful; see the notes after them.", "values": {"host_band_gap_eV": 2.79, "stable_charges": [2, 1, 0, -1, -2], "transition_levels": [{"charges": "+2/+1", "above_valence_band_eV": 0.97, "below_conduction_band_eV": 1.82}, {"charges": "+1/0", "above_valence_band_eV": 1.14, "below_conduction_band_eV": 1.65}, {"charges": "0/-1", "above_valence_band_eV": 2.0, "below_conduction_band_eV": 0.79}, {"charges": "-1/-2", "above_valence_band_eV": 2.51, "below_conduction_band_eV": 0.28}], "formation_energy_with_fermi_level_at_valence_band_top_eV": {"+2": 0.78, "+1": 1.75, "0": 2.9, "-1": 4.9, "-2": 7.41, "-3": 10.71}, "formation_energy_with_fermi_level_in_mid_gap_eV": 2.9, "growth_for_these_energies": {"favours_the_defect": "most", "chemical_potentials_from_elements_at_0_K_eV": {"Zn": 0.0, "Te": -1.07}, "in_equilibrium_with": ["the phases into which the crystal would decompose, in its place", "elemental Zn", "solid ZnTe from the Materials Project"]}, "opposite_growth": {"chemical_potentials_from_elements_at_0_K_eV": {"Zn": -0.98, "Te": -0.09}, "in_equilibrium_with": ["the phases into which the crystal would decompose, in its place", "solid MgTe from the Materials Project", "solid ZnTe from the Materials Project", "solid MgTe₂ from the Materials Project"], "adds_to_formation_energy_eV": 1.96}, "unpaired_electrons": {"+2": 0, "+1": 1, "0": 0, "-1": 1, "-2": 0}, "capture_of_a_carrier": {"charge_before": 1, "captures": "electron", "zero_phonon_line_eV": 1.65, "relaxation_energy_eV": 0.63, "mean_phonon_energy_meV": 14, "huang_rhys_factor": 44.7, "classical_barrier_to_nonradiative_capture_eV": 0.41, "emission_peak_if_radiative_eV": 1.02, "emission_width_at_300_K_eV": 0.43}}, "structure": {"cell": {"a": 6.289, "c": 12.42}, "sites": [["Mg", "4a", 0, 0, 0], ["Zn", "4b", 0, 0, 0.5], ["Te", "8d", 0.2686, 0.25, 0.125]], "relaxed_in": "r²SCAN+rVV10", "starting_structure": "a calculated one from the Alexandria database"}, "ground_state": {"method": "r²SCAN+rVV10", "program": "our DFT code", "energy_above_hull_meV_per_atom": 16, "magnetic_order": "none"}, "notes_on_the_results": {"notes": ["Aligned by the mean electrostatic potential, HSE06's valence-band top lies 0.27 eV below r²SCAN+rVV10's, and its conduction-band bottom 0.09 eV above r²SCAN+rVV10's, whose gap is 2.43 eV with the supercell's settings. These values leave out spin–orbit coupling, which narrows the ground state's gap by 0.26 eV. Unless it is said below, a deep level stays put while those edges move, so its depth changes by that edge's shift.", "At a charge of −2, it has 2 Zn at 2.43 Å and 2 Mg at 2.52 to 2.65 Å, where Te had 2 Zn at 2.65 Å and 2 Mg at 2.78 Å, and lies 0.6 Å off the site, and 2 Zn atoms have moved 0.9 Å off their sites. At a charge of −1, with one unpaired electron and 58% of the atoms' spin on two Zn and one Mg, it has 2 Zn at 2.38 to 2.43 Å and 2 Mg at 2.68 to 2.77 Å, where Te had 2 Zn at 2.65 Å and 2 Mg at 2.78 Å, and lies 0.4 Å off the site, and one Zn atom has moved 0.9 Å off its site. At a charge of 0, it has 2 Zn at 2.41 Å and 2 Mg at 2.88 to 2.93 Å, where Te had 2 Zn at 2.65 Å and 2 Mg at 2.78 Å, and lies 0.5 Å off the site, and 2 Zn atoms have moved 0.6 to 0.8 Å off their sites. At a charge of +1, with one unpaired electron and 60% of the atoms' spin on three Zn, it has 2 Zn at 2.49 Å, where Te had 2 Zn at 2.65 Å and 2 Mg at 2.78 Å (of which 2 Mg are now 3.29 to 3.45 Å away), and lies 0.6 Å off the site. At a charge of +2, it has 1 Zn at 2.75 Å, 2 Mg at 2.88 to 2.97 Å and 3 Te at 3.03 to 3.35 Å, where Te had 2 Zn at 2.65 Å and 2 Mg at 2.78 Å (of which 1 Zn is now 5.08 Å away), and lies 1.8 Å off the site.", "These energies put the crystal 16 meV per atom above its competing phases of other formulas, which is within the functional's error, so it is taken as level with them, which narrows the chemical potentials' range or fixes them.", "At a charge of +1 the defect can capture an electron from the conduction-band bottom, which frees 1.65 eV. The atoms then move, by 12.3 amu^½ Å in mass-weighted distance, and give 0.63 eV to phonons, so the emission peaks at 1.02 eV. Of that relaxation, 0.08 eV is the correction for the cell's size, mostly for the ions' polarisation beyond it. The motion and its forces are only those within the cell. By the forces that set off that motion, the phonons' mean energy is 14 meV, and so the Huang–Rhys factor is 45. That makes the band 0.22 eV wide at half its height in the cold, and 0.43 eV at 300 K. The two states' parabolas cross 0.41 eV up, which is the classical barrier to capture without light. Any error in HSE06's gap passes into these energies. Stiff modes rule the phonons' mean energy, so the Huang–Rhys factor is a lower bound. In our tests in GaN, this method's emission peaks were 0.15 to 0.9 eV too low.", "That near the conduction-band bottom, and at so high a charge, (−1/−2) may not lie in the gap at all, given the error of the correction for the cell's size.", "With the Fermi level at the valence-band top, the formation energy is 14.38 eV at a charge of −4. By these runs that charge is never stable, and in a larger cell the defect may not keep it.", "The size correction reaches 2.1 eV, so the energy at a charge of −3 is less sure. The charge +1 is stable by only 0.09 eV, which is within this method's error, so it may not be stable at all. Only the nearest neighbours are listed, so longer bonds may be left out. HSE06 often makes so wide a gap too narrow, by a few tenths of an eV or, in the widest, by over 2 eV, so levels may lie further from one edge or both than is given, and one just inside the true gap may be missed. The edges' error also passes into the formation energies of charged states, and of those with a shallow or localised carrier."]}, "run_times": {"this_property": ["Our DFT code, r²SCAN single point, 2 runs (8 atoms): 8 s (36 k-points) and 10 s (147 k-points) on 4 vCPUs (AMD EPYC).", "Our DFT code, r²SCAN single point with band energies, 3 runs (8 atoms): from 8 s (36 k-points, bands at 3 k-points) to 14 s (36 k-points, bands at 39 k-points) on 4 vCPUs (AMD EPYC), summing to 34 s.", "Our DFT code, HSE06 single point with band energies (8 atoms, 75 k-points, bands at 3 k-points): 77 s on 16 vCPUs (AMD EPYC).", "Our DFT code, r²SCAN DFPT Γ-point phonons, permittivity and Born charges with their ground state (8 atoms, 75 k-points, further k-points of its own for the field's response): 46 s on 16 vCPUs (AMD EPYC).", "pydefect, finite-size charge corrections, 34 runs: 2 to 5 s each on 4 vCPUs, summing to 87 s.", "Its runs, timed or not, include those on the perfect crystal, and any on an element, but not those behind its hull of competing phases."]}}